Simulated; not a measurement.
{"formula": "Sr2TiPt4Ga3", "space_group": "P-4m2", "property": "relaxed structure and formation energy", "method": {"name": "r²SCAN", "program": "our DFT code", "known_error": "On alloys and other crystals with few anions or none in our tests, it missed measured formation enthalpies by 0.05 eV per atom and volumes by 1.5% on average. Its competing phases and elements may have used any of our builds. Put on one zero, their energies agreed within 0.13 meV per atom in nine of ten, but about one magnetic run in fifty ended in another state."}, "notes": ["A learned potential took the relaxation's first steps, and DFT finished it. No distortion of lower symmetry was looked for, except any that an order of spins or orbitals brings, so the crystal may be unstable against one.", "The values with spin–orbit coupling rest on a further run, with no atom moved and the spins started along c. All the others leave it out. In our tests on six compounds, our DFT code and VASP differed by 0.01 eV per atom on average in the coupling's effect on the formation energy.", "The hull is built from a list of measured and predicted phases of these elements, in the same method. Most of those were relaxed by a learned potential and then loosely by DFT, which in a few left the potential's cell as it was.", "In our tests the cohesive energies of 22 transition metals missed by 0.4 eV per atom on average, and a compound carries its elements' errors in proportion.", "The states at the Fermi level are averaged over about 0.1 eV.", "A label such as Pt1 counts that element's sites, in the structure's order.", "Our list of phases has no other structure of this formula, so none was compared."], "caution": "Some of these results are doubtful; see the notes after them.", "structure": {"cell": {"a": 4.21, "c": 11.088}, "sites": [["Sr", "2g", 0, 0.5, 0.2565], ["Ti", "1a", 0, 0, 0], ["Pt", "1c", 0.5, 0.5, 0.5], ["Pt", "1d", 0, 0, 0.5], ["Pt", "2g", 0, 0.5, 0.8628], ["Ga", "1b", 0.5, 0.5, 0], ["Ga", "2g", 0, 0.5, 0.6294]], "relaxed_in": "r²SCAN", "before_relaxation": {"source": "a calculated one from the Alexandria database", "space_group": "P-4m2", "cell": {"a": 4.233, "c": 11.226}, "sites": [["Sr", "2g", 0, 0.5, 0.2554], ["Ti", "1a", 0, 0, 0], ["Pt", "1c", 0.5, 0.5, 0.5], ["Pt", "1d", 0, 0, 0.5], ["Pt", "2g", 0, 0.5, 0.8627], ["Ga", "1b", 0.5, 0.5, 0], ["Ga", "2g", 0, 0.5, 0.6308]]}}, "values": {"formation_energy_eV_per_atom": -0.911, "energy_above_hull_meV_per_atom": 33, "cohesive_energy_eV_per_atom": 4.86, "band_gap_eV": 0.0, "states_at_fermi_level_per_eV_per_atom": 0.42, "unenhanced_sommerfeld_coefficient_mJ_per_K2_per_mol_of_atoms": 1.0, "density_g_per_cm3": 10.24, "volume_Å3_per_atom": 19.66, "magnetic_order": "antiferromagnetic", "kind_of_order_is_decided_in_this_method": true, "net_moment_μB_per_formula_unit": 0.0, "formation_energy_with_spin_orbit_eV_per_atom": -0.896, "band_gap_with_spin_orbit_eV": 0.0, "states_at_fermi_level_with_spin_orbit_per_eV_per_atom": 0.51, "dimensions_of_bonding": 3, "is_polar": false, "nearest_neighbours_Å": {"Pt–Ga": 2.55, "Ti–Pt": 2.6, "Sr–Ga": 3.23}, "neighbours": {"Sr": "6 Ga (4 at 3.23 and 2 at 3.54 Å), 8 Pt (4 at 3.26 and 4 at 3.42 Å) and 2 Ti at 3.54 Å", "Ti": "4 Pt at 2.60 Å, 4 Ga at 2.98 Å and 4 Sr at 3.54 Å [distorted cuboctahedron]", "Pt1 and Pt2": "4 Ga at 2.55 Å, 4 Pt at 2.98 Å and 4 Sr at 3.42 Å [distorted cuboctahedron]", "Pt3": "3 Ga (1 at 2.59 and 2 at 2.60 Å), 2 Ti at 2.60 Å and 4 Sr at 3.26 Å", "Ga1": "4 Pt at 2.60 Å, 4 Ti at 2.98 Å and 4 Sr at 3.54 Å [distorted cuboctahedron]", "Ga2": "5 Pt (4 at 2.55 and 1 at 2.59 Å) and 4 Sr at 3.23 Å"}, "lowest_mixture_of_other_formulas": [{"formula": "SrPt2Ga2", "space_group": "P4/nmm", "share_of_atoms": 0.5, "formation_energy_eV_per_atom": -0.935, "structure_is_from": "Alexandria"}, {"formula": "SrPtGa", "space_group": "P2_13", "share_of_atoms": 0.3, "formation_energy_eV_per_atom": -0.92, "structure_is_from": "Alexandria"}, {"formula": "TiPt", "space_group": "P2_1/m", "share_of_atoms": 0.2, "formation_energy_eV_per_atom": -1.005, "structure_is_by_analogy": true}], "energy_above_that_mixture_meV_per_atom": 33}, "notes_on_the_results": {"notes": ["The formation energy is relative to fcc Sr (ferromagnetic in r²SCAN, unlike the real metal; the moments lower that metal by about 8 meV per Sr atom), ω-Ti (lower in r²SCAN than its usual form), fcc Pt and α-Ga.", "DFT often gives a metal weak moments that the real one lacks, so this one's may not be real.", "Spin–orbit coupling takes its largest spin moment from 0.30 to 0.19 μB."]}, "run_times": {"relaxation_and_ground_state": ["The learned potential PET-MAD, first guess at the structure, which DFT may not use (10 atoms): 12 s on 4 vCPUs (AMD EPYC).", "Our DFT code, r²SCAN single point, 7 runs (10 atoms): from 13 s (196 k-points, light settings) to 59 s (432 k-points, spin-polarised) on 4 vCPUs (AMD EPYC), summing to 3.7 min.", "Our DFT code, r²SCAN single point, 7 runs (spin-polarised): from 20 s (20 atoms, 108 k-points, light settings) to 54 s (20 atoms, 128 k-points, light settings) on 16 vCPUs (AMD EPYC), summing to 3.9 min.", "Our DFT code, r²SCAN relaxation, 2 runs (10 atoms, 196 k-points, spin-polarised, 8 steps): 46 to 56 s each on 16 vCPUs (AMD EPYC).", "Our DFT code, r²SCAN single point with band energies (20 atoms, 243 k-points, bands at 60 k-points, spin-polarised): 73 s on 16 vCPUs (AMD EPYC).", "Our DFT code, r²SCAN single point with density of states (20 atoms, 75 k-points, 600-point k-mesh for the density of states, spin-polarised): 60 s on 16 vCPUs (AMD EPYC).", "Our DFT code, r²SCAN+SOC single point with density of states (20 atoms, 75 k-points, 600-point k-mesh for the density of states): 1.7 min on 16 vCPUs (AMD EPYC).", "Together these used 2.8 vCPU-hours."]}}